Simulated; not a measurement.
{"guest": "O", "face": "Ti₅Si₃(0001)", "about": "O in place of Ti, from the face inwards. That bears on whether it gathers at the face of a growing film of Ti5Si3, or is buried in it. The face was cut from the crystal with a = 7.44, c = 5.10 Å, with Si and Ti outermost. In r²SCAN+rVV10 a thinner clean slab has a lower magnetic state, which isn't used.", "method": "Plane-wave PAW DFT in VASP 6.6.1, with its usual datasets at 450 eV. rev-vdW-DF2 made the structures, from the proposals of the learned potential PET-MAD. RPBE, BEEF-vdW and r²SCAN+rVV10 are single points on those, with all lengths scaled to each one's own lattice. The face is an ideal one, in a small cell with no other defect, and energies are electronic unless they say otherwise. The slab is Ti28Si18, 12.8 Å thick with its lowest 16 atoms held, in a cell of 0.48 nm² by 26.3 Å. Its k-mesh is 3×3 for structures and 5×5 for energies, which are extrapolated from a Gaussian smearing of 0.2 eV, and have a dipole correction. The slab's runs have no spin, and each state was tested for a magnet from one start in rev-vdW-DF2. Against rev-vdW-DF2's, lengths are +1.1% in RPBE, +0.2% in BEEF-vdW, +0.0% in r²SCAN+rVV10. The guest is counted from H2O less H2, in the gas, and the atom that it replaces from solid Ti, which needn't be in equilibrium with this compound.", "search": "One Ti atom was replaced in each of 4 of its planes, which belong to 2 unlike sublattices. Energies are compared within each. At each site, PET-MAD relaxed 32 starts up to 1.5 Å off the site, and DFT the lowest one or two that stayed within 2.4 Å of it and left the other atoms on theirs. Any structure in which whole planes of the film had slid was set aside, even if lower, since these values are for the unfaulted film. The guest may be lower between the atoms, on top of the face, or where a neighbour has filled the site, none of which is sought here, and nor is any barrier.", "known_errors": ["Our check against measurements, mostly quoted ones, had only lone atoms in pure metals, with no halogen and only two on a lattice site. It added the interstitials' zero-point energies. For the deepest H's energy against the enthalpy of solution in the bulk, in 14 cases (H), rev-vdW-DF2 was off by a mean 0.11 eV (24% of their mean size), and by 21% in the changes between them, which met our mark. The first figure is 42% in RPBE, 52% in BEEF-vdW and 23% in r²SCAN+rVV10. For the face's state against the deepest, beside the enthalpy of segregation, in 15 cases (C, S, Si and H), rev-vdW-DF2 was off by a mean 0.29 eV (23% of their mean size), and by 56% in the changes between them, which missed our mark. The first figure is 25% in RPBE, 25% in BEEF-vdW and 30% in r²SCAN+rVV10. Those on a lattice site were off by 0.70 eV (50%) and 0.75 eV (79%), against measurements that we had marked beforehand as weak.", "In random samples, the differences between a case's states and tops moved by a mean 0.01 eV (1% of their mean size) and at most 0.10 eV, in 174 cases, with two more k-points each way in rev-vdW-DF2. Lone atoms' formation energies then moved by a mean 0.01 eV (1% of their mean size) and at most 0.14 eV, in 171 cases. The Bader charges' grid wasn't tested.", "Our DFT code, a second code with its own datasets, differed on the energies between states and tops by a mean 0.02 eV (1% of their mean size) and at most 0.14 eV, in 122 cases, and in r²SCAN+rVV10 by a mean 0.02 eV (1% of their mean size) and at most 0.15 eV, in 122 cases. It didn't repeat the formation energies.", "On lattice sites, a larger slab moved those differences in rev-vdW-DF2 by a mean 0.11 eV (13% of their mean size) and at most 0.53 eV, in 18 cases, and the formation energies by a mean 0.09 eV (5% of their mean size) and at most 0.59 eV, in 20 cases.", "Between the atoms, a larger slab moved those differences in rev-vdW-DF2 by a mean 0.08 eV (4% of their mean size) and at most 0.37 eV, in 9 cases, and the formation energies by a mean 0.05 eV (4% of their mean size) and at most 0.20 eV, in 9 cases.", "With three times the starts, on the same potential, 1 of 119 states and 1 of 15 tops were new or over 0.05 eV lower."], "sites": [{"site_under_the_outermost_atoms_Å": 0.2, "sublattice": "A", "the_guest_lies": "beside or over the vacancy, rather than in it", "formation_energy_eV": {"rev-vdW-DF2": -1.63, "RPBE": -0.86, "BEEF-vdW": -1.29, "r²SCAN+rVV10": -1.58, "range": "0.77 eV, 57% of their mean size", "signs": "agree"}, "energy_over_that_at_5.1_Å_eV": {"rev-vdW-DF2": -1.69, "RPBE": -1.58, "BEEF-vdW": -1.74, "r²SCAN+rVV10": -1.78, "range": "0.20 eV, 12% of their mean size", "signs": "agree"}, "in_rev-vdW-DF2": {"move_off_the_site_Å": 2.32, "height_over_the_clean_face's_outermost_atoms_Å": -1.46, "nearest_neighbours_Å": {"Ti": [2.05, 2.05, 2.1, 2.11, 2.11]}, "bader_charge_e": -1.33, "largest_move_of_a_film_atom_Å": 0.37, "it_and_its_neighbours_Å": "O 0.00 0.00 -1.46; Ti -0.71 -1.52 -0.29; Ti -0.71 1.52 -0.29; Ti -1.78 0.00 -2.59; Ti 0.90 -1.53 -2.61; Ti 0.90 1.53 -2.61"}}, {"site_under_the_outermost_atoms_Å": 1.1, "sublattice": "B", "the_guest_lies": "beside or over the vacancy, rather than in it", "formation_energy_eV": {"rev-vdW-DF2": 1.33, "RPBE": 1.75, "BEEF-vdW": 1.55, "r²SCAN+rVV10": 1.58, "range": "0.42 eV, 27% of their mean size", "signs": "agree"}, "energy_over_that_at_3.8_Å_eV": {"rev-vdW-DF2": -1.14, "RPBE": -1.24, "BEEF-vdW": -1.25, "r²SCAN+rVV10": -1.14, "range": "0.11 eV, 9% of their mean size", "signs": "agree"}, "in_rev-vdW-DF2": {"move_off_the_site_Å": 2.3, "height_over_the_clean_face's_outermost_atoms_Å": 0.7, "nearest_neighbours_Å": {"Si": [1.84], "Ti": [1.96, 1.96]}, "bader_charge_e": -1.38, "largest_move_of_a_film_atom_Å": 1.11, "it_and_its_neighbours_Å": "O 0.00 0.00 0.70; Si -1.64 0.03 -0.13; Ti 0.39 -1.70 -0.19; Ti 0.40 1.63 -0.31"}}, {"site_under_the_outermost_atoms_Å": 3.8, "sublattice": "B", "the_guest_lies": "beside or over the vacancy, rather than in it", "formation_energy_eV": {"rev-vdW-DF2": 2.47, "RPBE": 3.0, "BEEF-vdW": 2.81, "r²SCAN+rVV10": 2.72, "range": "0.53 eV, 19% of their mean size", "signs": "agree"}, "in_rev-vdW-DF2": {"move_off_the_site_Å": 1.38, "height_over_the_clean_face's_outermost_atoms_Å": -4.46, "nearest_neighbours_Å": {"Si": [1.76], "Ti": [2.04, 2.09, 2.2]}, "bader_charge_e": -1.46, "largest_move_of_a_film_atom_Å": 0.3, "it_and_its_neighbours_Å": "O 0.00 0.00 -4.46; Si -0.17 1.54 -5.29; Ti 1.88 -0.25 -5.21; Ti -0.89 -0.78 -6.18; Ti 0.77 1.21 -2.79"}}, {"site_under_the_outermost_atoms_Å": 5.1, "sublattice": "A", "the_guest_lies": "beside or over the vacancy, rather than in it", "formation_energy_eV": {"rev-vdW-DF2": 0.05, "RPBE": 0.72, "BEEF-vdW": 0.45, "r²SCAN+rVV10": 0.2, "range": "0.67 eV, 189% of their mean size", "signs": "agree"}, "in_rev-vdW-DF2": {"move_off_the_site_Å": 2.39, "height_over_the_clean_face's_outermost_atoms_Å": -6.5, "nearest_neighbours_Å": {"Ti": [2.07, 2.12, 2.12, 2.15, 2.15]}, "bader_charge_e": -1.32, "largest_move_of_a_film_atom_Å": 0.15, "it_and_its_neighbours_Å": "O 0.00 0.00 -6.50; Ti -1.71 0.00 -7.67; Ti 0.98 -1.51 -7.62; Ti 0.98 1.51 -7.62; Ti -0.76 1.51 -5.17; Ti -0.76 -1.51 -5.17"}}], "doubts": ["Some of these results are doubtful; see the notes after them."], "notes_on_the_results": {"doubts": ["The state at 1.1 Å has a whole plane of the film shifted sideways by 0.3 Å, so its energy may depend on the slab's size.", "The state at 1.1 Å isn't the lowest that was found. A structure with the guest over 2.4 Å from the site lies 1.99 eV lower, in rev-vdW-DF2 on the structures' mesh, and such structures weren't sought for themselves.", "The state at 5.1 Å isn't the lowest that was found. A structure with the guest over 2.4 Å from the site lies 0.12 eV lower, in rev-vdW-DF2 on the structures' mesh, and such structures weren't sought for themselves."]}, "run_times": ["rev-vdW-DF2 single points on a crystal at several volumes in VASP, 2 runs (2 to 16 atoms): 539 to 1,258 s each on 16 vCPUs (AMD EPYC, Intel Xeon).", "RPBE single points on a crystal at several volumes in VASP, 2 runs (2 to 16 atoms): 63 to 595 s each on 16 vCPUs (AMD EPYC).", "BEEF-vdW single points on a crystal at several volumes in VASP, 2 runs (2 to 16 atoms): 542 to 1,285 s each on 16 vCPUs (AMD EPYC, Intel Xeon).", "r²SCAN+rVV10 single points on a crystal at several volumes in VASP, 2 runs (2 to 16 atoms): 160 to 1,272 s each on 16 vCPUs (AMD EPYC, Intel Xeon).", "a search with the learned potential PET-MAD, 5 runs (46 atoms): 33 to 93 s each on 16 vCPUs (AMD EPYC, Intel Xeon).", "rev-vdW-DF2 relaxation of a slab in VASP, with the learned potential PET-MAD choosing the steps, 9 runs (46 atoms): 529 to 1,157 s each on 16 vCPUs (AMD EPYC, Intel Xeon).", "rev-vdW-DF2 single point on a slab in VASP, with Bader's charges by critic2, 5 runs (46 atoms): 574 to 1,152 s each on 16 vCPUs (AMD EPYC, Intel Xeon).", "RPBE, BEEF-vdW and r²SCAN+rVV10 single points on a slab in VASP, 5 runs (46 atoms): 3,320 to 5,810 s each on 16 vCPUs (AMD EPYC, Intel Xeon).", "rev-vdW-DF2 test for spin in VASP, 5 runs (46 atoms): 1,437 to 6,387 s each on 16 vCPUs (AMD EPYC, Intel Xeon).", "rev-vdW-DF2 relaxation of a molecule, and its single points in four functionals, in VASP, 2 runs (2 to 3 atoms): 132 to 209 s each on 16 vCPUs (AMD EPYC)."]}